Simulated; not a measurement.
{"material": "monolayer TiS₃ on Cu(111)", "family": "contacts to monolayer semiconductors", "design": {"channel": "TiS3", "contact": "Cu", "face": null}, "system": "monolayer TiS₃ on Cu(111)", "channel": "TiS₃", "contact": "Cu", "contact_structure": "fcc", "contact_face": "(111)", "method": "One unstrained sheet on a slab of the contact, relaxed in r²SCAN+rVV10 by our DFT code, with 0.1 eV of Gaussian smearing, from a structure that the learned potential PET-MAD had chosen and relaxed. The free sheet's HSE06 band edges, with spin–orbit shifts from r²SCAN in VASP, are placed by the electrostatic potential at the sheet's innermost atoms. The values are the cells' weighted mean.", "check_against_measurements": {"summary": "Against published spectra of 18 monolayers on clean conductors (such as those of Bruix et al.), hole barriers were 0.20 eV off (root mean square, and 0.64 at worst), and the change from one channel to another 0.13 eV off, while three monolayer transistors' electron barriers (Xing et al. and Liu et al.) were 0.16 to 0.63 eV under the calculated ones. The change from one contact to another is much less sure: in those spectra it was 0.23 eV off, no better than predicting no change (0.20), and in devices, mostly of thicker flakes that were calculated as one sheet, it was 0.34 eV off against 0.42, a gain that rests on one laboratory's series, with only 5 of 14 large calculated changes measured at half their size or more. One more measured contact gave no result, as its relaxation didn't settle. A later comparison, with one spectrum each of MoSSe, WSSe, PtTe₂, phosphorene, arsenene and PbI₂ (such as that of Sakano et al.), was worse: their hole barriers were 0.38 eV off (0.73 for phosphorene), and a change of channel 0.41 eV, against 0.73 for predicting none. Beyond those, only the dichalcogenides of Mo and W, PtSe₂, InSe and GaSe were compared. The other properties, the metallic compounds and most of the other contacts weren't.", "properties": {"electron barrier": {"bar": "missed, with an error of 0.23 eV in a change of contact in spectra, against 0.20 for predicting no change, though it met the bar in devices and, over all the spectra, for a change of channel", "least_change_taken_as_resolved": "0.45 eV"}, "hole barrier": {"bar": "missed, with an error of 0.23 eV in a change of contact in spectra, against 0.20 for predicting no change, though it met the bar in devices and, over all the spectra, for a change of channel", "least_change_taken_as_resolved": "0.45 eV"}}, "failed": {"a barrier's change between two contacts, against spectra": "an error in a change of 0.23 eV, against a bar of 0.40 and 0.20 for predicting no change, though it beat that against devices"}}, "limits": "This is an ideal, clean and static contact to an undoped sheet, unlike a metal that is evaporated straight onto one. The free sheet's edges are moved rigidly, which leaves out the contact's screening of the gap and the mixing of their states. Barriers read from transistors can be far lower. Only pure Fe, Co and Ni have spin, and no charge density wave is looked for, though a contact's free top layer can relax into one. The sheet can shift one thin slab's work function by up to about 0.3 eV.", "caution": "Some of these results are doubtful; see the notes after them.", "definitions": "The electron barrier is the sheet's conduction edge less the Fermi level, and the hole barrier the Fermi level less its valence edge. The spacing is between the two facing planes of atoms. The work of separation parts the two without letting either relax.", "free_sheet": {"structure": "ZrSe₃ type", "lattice_A": [3.401, 5.006], "ionisation_energy_eV": 5.817, "electron_affinity_eV": 4.702}, "values": {"electron_barrier_eV": 0.267, "hole_barrier_eV": 0.848, "work_function_of_slab_underside_eV": 4.865, "vacuum_level_change_on_adding_sheet_eV": 0.206, "rigid_work_of_separation_J_per_m2": 1.928, "spacing_between_outer_planes_A": 2.152}, "cells": [{"contact_thickness": "5 planes", "contact_strains": [0.0398, -0.0059], "area_A2": 68.1, "weight": 0.5, "values": {"electron_barrier_eV": 0.266, "hole_barrier_eV": 0.849, "work_function_of_slab_underside_eV": 4.868, "vacuum_level_change_on_adding_sheet_eV": 0.2, "rigid_work_of_separation_J_per_m2": 1.919, "spacing_between_outer_planes_A": 2.152}, "largest_force_eV_per_A": 0.032, "structure_from_learned_potential": {"cell_A": [[0.0, 5.006, 0.0], [-13.604, 0.0, 0.0], [0.0, 0.0, 29.947]], "symbols": ["Ti", "Ti", "S", "S", "S", "S", "S", "S", "Ti", "Ti", "S", "S", "S", "S", "S", "S", "Ti", "Ti", "S", "S", "S", "S", "S", "S", "Ti", "Ti", "S", "S", "S", "S", "S", "S", "Cu", "Cu", "Cu", "Cu", "Cu", "Cu", "Cu", "Cu", "Cu", "Cu", "Cu", "Cu", "Cu", "Cu", "Cu", "Cu", "Cu", "Cu", "Cu", "Cu", "Cu", "Cu", "Cu", "Cu", "Cu", "Cu", "Cu", "Cu", "Cu", "Cu", "Cu", "Cu", "Cu", "Cu", "Cu", "Cu", "Cu", "Cu", "Cu", "Cu", "Cu", "Cu", "Cu", "Cu", "Cu", "Cu", "Cu", "Cu", "Cu", "Cu", "Cu", "Cu", "Cu", "Cu", "Cu", "Cu", "Cu", "Cu", "Cu", "Cu"], "positions_A": [[-10.226, 4.314, 21.46], [-8.52, 6.879, 18.701], [-10.219, 5.574, 17.229], [-8.534, 5.335, 22.947], [-10.26, 8.073, 17.233], [-8.53, 8.303, 22.943], [-10.197, 6.821, 20.519], [-8.543, 4.341, 19.682], [-6.836, 4.321, 21.447], [-5.15, 6.887, 18.701], [-6.834, 5.663, 17.342], [-5.144, 5.336, 22.947], [-6.836, 8.149, 17.331], [-5.141, 8.304, 22.943], [-6.835, 6.848, 20.494], [-5.128, 4.344, 19.682], [-3.446, 4.316, 21.461], [-1.817, 6.782, 18.777], [-3.452, 5.59, 17.229], [-1.736, 5.327, 22.932], [-3.411, 8.088, 17.229], [-1.732, 8.294, 22.932], [-3.475, 6.826, 20.52], [-1.749, 4.303, 19.68], [-0.034, 4.309, 21.443], [1.75, 6.774, 18.776], [-0.037, 5.687, 17.359], [1.662, 5.326, 22.931], [-0.034, 7.789, 17.347], [1.665, 8.293, 22.932], [-0.034, 6.798, 20.495], [1.681, 4.3, 19.68], [-0.058, 0.029, 15.132], [-0.059, 2.543, 15.073], [-2.347, 1.187, 15.116], [-4.595, 0.062, 15.099], [-2.327, 3.695, 15.104], [-4.585, 2.568, 15.122], [-6.86, 1.227, 15.119], [-9.124, 0.056, 15.1], [-6.861, 3.724, 15.111], [-9.138, 2.563, 15.122], [-11.374, 1.184, 15.114], [-11.392, 3.691, 15.102], [-12.848, 3.754, 13.097], [-12.848, 1.252, 13.097], [-1.512, 0.0, 13.097], [-3.779, 3.754, 13.097], [-1.512, 2.503, 13.097], [-3.779, 1.252, 13.097], [-6.046, 0.0, 13.097], [-8.314, 3.754, 13.097], [-6.046, 2.503, 13.097], [-8.314, 1.252, 13.097], [-10.581, 0.0, 13.097], [-10.581, 2.503, 13.097], [-12.093, 2.503, 11.058], [-12.093, 5.006, 11.058], [-0.756, 3.754, 11.058], [-3.023, 2.503, 11.058], [-0.756, 1.252, 11.058], [-3.023, 5.006, 11.058], [-5.29, 3.754, 11.058], [-7.558, 2.503, 11.058], [-5.29, 1.252, 11.058], [-7.558, 0.0, 11.058], [-9.825, 3.754, 11.058], [-9.825, 1.252, 11.058], [-11.337, 1.252, 9.019], [-11.337, 3.754, 9.019], [-13.604, 2.503, 9.019], [-2.267, 1.252, 9.019], [0.0, 0.0, 9.019], [-2.267, 3.754, 9.019], [-4.535, 2.503, 9.019], [-6.802, 1.252, 9.019], [-4.535, 0.0, 9.019], [-6.802, 3.754, 9.019], [-9.07, 2.503, 9.019], [-9.07, 0.0, 9.019], [-10.581, 0.0, 7.0], [-10.581, 2.503, 7.0], [-12.848, 1.252, 7.0], [-1.512, 0.0, 7.0], [-12.848, 3.754, 7.0], [-1.512, 2.503, 7.0], [-3.779, 1.252, 7.0], [-6.046, 0.0, 7.0], [-3.779, 3.754, 7.0], [-6.046, 2.503, 7.0], [-8.314, 1.252, 7.0], [-8.314, 3.754, 7.0]]}, "structure_after_dft": {"cell_A": [[0.0, 5.006, 0.0], [-13.604, 0.0, 0.0], [0.0, 0.0, 29.947]], "symbols": ["Ti", "Ti", "S", "S", "S", "S", "S", "S", "Ti", "Ti", "S", "S", "S", "S", "S", "S", "Ti", "Ti", "S", "S", "S", "S", "S", "S", "Ti", "Ti", "S", "S", "S", "S", "S", "S", "Cu", "Cu", "Cu", "Cu", "Cu", "Cu", "Cu", "Cu", "Cu", "Cu", "Cu", "Cu", "Cu", "Cu", "Cu", "Cu", "Cu", "Cu", "Cu", "Cu", "Cu", "Cu", "Cu", "Cu", "Cu", "Cu", "Cu", "Cu", "Cu", "Cu", "Cu", "Cu", "Cu", "Cu", "Cu", "Cu", "Cu", "Cu", "Cu", "Cu", "Cu", "Cu", "Cu", "Cu", "Cu", "Cu", "Cu", "Cu", "Cu", "Cu", "Cu", "Cu", "Cu", "Cu", "Cu", "Cu", "Cu", "Cu", "Cu", "Cu"], "positions_A": [[-10.254, 4.371, 21.392], [-8.557, 6.953, 18.663], [-10.225, 5.622, 17.211], [-8.55, 5.401, 22.879], [-10.286, 8.128, 17.21], [-8.55, 8.369, 22.884], [-10.254, 6.874, 20.444], [-8.568, 4.398, 19.632], [-6.854, 4.384, 21.378], [-5.151, 6.952, 18.664], [-6.854, 5.757, 17.331], [-5.157, 5.401, 22.879], [-6.853, 8.235, 17.324], [-5.158, 8.369, 22.884], [-6.854, 6.912, 20.444], [-5.14, 4.398, 19.632], [-3.453, 4.371, 21.392], [-1.756, 6.798, 18.665], [-3.483, 5.623, 17.21], [-1.748, 5.378, 22.885], [-3.422, 8.128, 17.211], [-1.749, 8.345, 22.879], [-3.453, 6.874, 20.444], [-1.766, 4.345, 19.632], [-0.052, 4.358, 21.379], [1.651, 6.798, 18.666], [-0.051, 5.517, 17.329], [1.645, 5.378, 22.884], [-0.052, 7.992, 17.331], [1.646, 8.345, 22.879], [-0.052, 6.837, 20.446], [1.662, 4.345, 19.633], [-0.058, 0.045, 15.103], [-0.058, 2.547, 15.108], [-2.333, 1.196, 15.145], [-4.59, 0.055, 15.103], [-2.326, 3.704, 15.107], [-4.584, 2.561, 15.141], [-6.86, 1.205, 15.11], [-9.128, 0.049, 15.107], [-6.861, 3.706, 15.102], [-9.135, 2.557, 15.145], [-11.386, 1.192, 15.141], [-11.393, 3.697, 15.103], [-12.848, 3.754, 13.11], [-12.848, 1.252, 13.11], [-1.512, 0.0, 13.11], [-3.779, 3.754, 13.11], [-1.512, 2.503, 13.11], [-3.779, 1.252, 13.11], [-6.046, 0.0, 13.11], [-8.314, 3.754, 13.11], [-6.046, 2.503, 13.11], [-8.314, 1.252, 13.11], [-10.581, 0.0, 13.11], [-10.581, 2.503, 13.11], [-12.093, 2.503, 11.076], [-12.093, 5.006, 11.076], [-0.756, 3.754, 11.076], [-3.023, 2.503, 11.076], [-0.756, 1.252, 11.076], [-3.023, 5.006, 11.076], [-5.29, 3.754, 11.076], [-7.558, 2.503, 11.076], [-5.29, 1.252, 11.076], [-7.558, 0.0, 11.076], [-9.825, 3.754, 11.076], [-9.825, 1.252, 11.076], [-11.337, 1.252, 9.053], [-11.337, 3.754, 9.053], [-13.604, 2.503, 9.053], [-2.267, 1.252, 9.053], [0.0, 0.0, 9.053], [-2.267, 3.754, 9.053], [-4.535, 2.503, 9.053], [-6.802, 1.252, 9.053], [-4.535, 0.0, 9.053], [-6.802, 3.754, 9.053], [-9.07, 2.503, 9.053], [-9.07, 0.0, 9.053], [-10.581, 0.0, 7.046], [-10.581, 2.503, 7.046], [-12.848, 1.252, 7.046], [-1.512, 0.0, 7.046], [-12.848, 3.754, 7.046], [-1.512, 2.503, 7.046], [-3.779, 1.252, 7.046], [-6.046, 0.0, 7.046], [-3.779, 3.754, 7.046], [-6.046, 2.503, 7.046], [-8.314, 1.252, 7.046], [-8.314, 3.754, 7.046]]}}, {"contact_thickness": "6 planes", "contact_strains": [0.0398, -0.0059], "area_A2": 68.1, "weight": 0.5, "values": {"electron_barrier_eV": 0.268, "hole_barrier_eV": 0.847, "work_function_of_slab_underside_eV": 4.861, "vacuum_level_change_on_adding_sheet_eV": 0.212, "rigid_work_of_separation_J_per_m2": 1.938, "spacing_between_outer_planes_A": 2.153}, "largest_force_eV_per_A": 0.039, "structure_from_learned_potential": {"cell_A": [[0.0, 5.006, 0.0], [-13.604, 0.0, 0.0], [0.0, 0.0, 31.996]], "symbols": ["Ti", "Ti", "S", "S", "S", "S", "S", "S", "Ti", "Ti", "S", "S", "S", "S", "S", "S", "Ti", "Ti", "S", "S", "S", "S", "S", "S", "Ti", "Ti", "S", "S", "S", "S", "S", "S", "Cu", "Cu", "Cu", "Cu", "Cu", "Cu", "Cu", "Cu", "Cu", "Cu", "Cu", "Cu", "Cu", "Cu", "Cu", "Cu", "Cu", "Cu", "Cu", "Cu", "Cu", "Cu", "Cu", "Cu", "Cu", "Cu", "Cu", "Cu", "Cu", "Cu", "Cu", "Cu", "Cu", "Cu", "Cu", "Cu", "Cu", "Cu", "Cu", "Cu", "Cu", "Cu", "Cu", "Cu", "Cu", "Cu", "Cu", "Cu", "Cu", "Cu", "Cu", "Cu", "Cu", "Cu", "Cu", "Cu", "Cu", "Cu", "Cu", "Cu", "Cu", "Cu", "Cu", "Cu", "Cu", "Cu", "Cu", "Cu", "Cu", "Cu", "Cu", "Cu"], "positions_A": [[-10.224, 4.308, 23.508], [-8.518, 6.872, 20.749], [-10.218, 5.567, 19.276], [-8.532, 5.328, 24.996], [-10.258, 8.065, 19.28], [-8.529, 8.296, 24.99], [-10.195, 6.814, 22.567], [-8.541, 4.334, 21.73], [-6.834, 4.315, 23.496], [-5.149, 6.881, 20.748], [-6.832, 5.657, 19.39], [-5.141, 5.329, 24.996], [-6.834, 8.143, 19.38], [-5.139, 8.297, 24.991], [-6.834, 6.841, 22.543], [-5.127, 4.338, 21.73], [-3.444, 4.309, 23.509], [-1.817, 6.775, 20.824], [-3.451, 5.583, 19.276], [-1.733, 5.321, 24.979], [-3.41, 8.081, 19.277], [-1.73, 8.288, 24.98], [-3.473, 6.82, 22.568], [-1.748, 4.296, 21.727], [-0.032, 4.303, 23.49], [1.752, 6.766, 20.823], [-0.036, 5.68, 19.407], [1.664, 5.32, 24.978], [-0.033, 7.78, 19.395], [1.667, 8.287, 24.979], [-0.032, 6.79, 22.542], [1.683, 4.292, 21.727], [-0.059, 0.029, 17.177], [-0.059, 2.542, 17.12], [-2.348, 1.186, 17.163], [-4.596, 0.061, 17.145], [-2.327, 3.693, 17.15], [-4.586, 2.567, 17.168], [-6.86, 1.225, 17.166], [-9.123, 0.054, 17.146], [-6.861, 3.722, 17.158], [-9.137, 2.561, 17.167], [-11.374, 1.183, 17.161], [-11.392, 3.69, 17.148], [-12.848, 3.754, 15.142], [-12.848, 1.252, 15.142], [-1.512, 0.0, 15.142], [-3.779, 3.754, 15.142], [-1.512, 2.503, 15.142], [-3.779, 1.252, 15.142], [-6.046, 0.0, 15.142], [-8.314, 3.754, 15.142], [-6.046, 2.503, 15.142], [-8.314, 1.252, 15.142], [-10.581, 0.0, 15.142], [-10.581, 2.503, 15.142], [-12.093, 2.503, 13.102], [-12.093, 5.006, 13.102], [-0.756, 3.754, 13.102], [-3.023, 2.503, 13.102], [-0.756, 1.252, 13.102], [-3.023, 5.006, 13.102], [-5.29, 3.754, 13.102], [-7.558, 2.503, 13.102], [-5.29, 1.252, 13.102], [-7.558, 0.0, 13.102], [-9.825, 3.754, 13.102], [-9.825, 1.252, 13.102], [-11.337, 1.252, 11.057], [-11.337, 3.754, 11.057], [-13.604, 2.503, 11.057], [-2.267, 1.252, 11.057], [0.0, 0.0, 11.057], [-2.267, 3.754, 11.057], [-4.535, 2.503, 11.057], [-6.802, 1.252, 11.057], [-4.535, 0.0, 11.057], [-6.802, 3.754, 11.057], [-9.07, 2.503, 11.057], [-9.07, 0.0, 11.057], [-10.581, 0.0, 9.02], [-10.581, 2.503, 9.02], [-12.848, 1.252, 9.02], [-1.512, 0.0, 9.02], [-12.848, 3.754, 9.02], [-1.512, 2.503, 9.02], [-3.779, 1.252, 9.02], [-6.046, 0.0, 9.02], [-3.779, 3.754, 9.02], [-6.046, 2.503, 9.02], [-8.314, 1.252, 9.02], [-8.314, 3.754, 9.02], [-9.825, 3.754, 7.0], [-9.825, 1.252, 7.0], [-12.093, 5.006, 7.0], [-0.756, 3.754, 7.0], [-12.093, 2.503, 7.0], [-0.756, 1.252, 7.0], [-3.023, 5.006, 7.0], [-5.29, 3.754, 7.0], [-3.023, 2.503, 7.0], [-5.29, 1.252, 7.0], [-7.558, 5.006, 7.0], [-7.558, 2.503, 7.0]]}, "structure_after_dft": {"cell_A": [[0.0, 5.006, 0.0], [-13.604, 0.0, 0.0], [0.0, 0.0, 31.996]], "symbols": ["Ti", "Ti", "S", "S", "S", "S", "S", "S", "Ti", "Ti", "S", "S", "S", "S", "S", "S", "Ti", "Ti", "S", "S", "S", "S", "S", "S", "Ti", "Ti", "S", "S", "S", "S", "S", "S", "Cu", "Cu", "Cu", "Cu", "Cu", "Cu", "Cu", "Cu", "Cu", "Cu", "Cu", "Cu", "Cu", "Cu", "Cu", "Cu", "Cu", "Cu", "Cu", "Cu", "Cu", "Cu", "Cu", "Cu", "Cu", "Cu", "Cu", "Cu", "Cu", "Cu", "Cu", "Cu", "Cu", "Cu", "Cu", "Cu", "Cu", "Cu", "Cu", "Cu", "Cu", "Cu", "Cu", "Cu", "Cu", "Cu", "Cu", "Cu", "Cu", "Cu", "Cu", "Cu", "Cu", "Cu", "Cu", "Cu", "Cu", "Cu", "Cu", "Cu", "Cu", "Cu", "Cu", "Cu", "Cu", "Cu", "Cu", "Cu", "Cu", "Cu", "Cu", "Cu"], "positions_A": [[-10.247, 4.355, 23.439], [-8.551, 6.931, 20.712], [-10.221, 5.608, 19.257], [-8.542, 5.384, 24.927], [-10.276, 8.108, 19.254], [-8.542, 8.351, 24.931], [-10.248, 6.857, 22.491], [-8.56, 4.378, 21.679], [-6.846, 4.366, 23.425], [-5.143, 6.931, 20.712], [-6.847, 5.736, 19.375], [-5.15, 5.384, 24.927], [-6.846, 8.209, 19.367], [-5.15, 8.351, 24.931], [-6.846, 6.892, 22.491], [-5.132, 4.379, 21.679], [-3.445, 4.355, 23.439], [-1.747, 6.787, 20.712], [-3.472, 5.611, 19.255], [-1.74, 5.363, 24.934], [-3.417, 8.111, 19.256], [-1.741, 8.33, 24.926], [-3.445, 6.858, 22.491], [-1.759, 4.33, 21.68], [-0.044, 4.344, 23.426], [1.657, 6.787, 20.712], [-0.044, 5.507, 19.37], [1.653, 5.363, 24.933], [-0.046, 7.988, 19.378], [1.653, 8.33, 24.926], [-0.044, 6.823, 22.493], [1.67, 4.33, 21.68], [-0.051, 0.036, 17.146], [-0.051, 2.541, 17.155], [-2.328, 1.196, 17.186], [-4.582, 0.05, 17.148], [-2.321, 3.706, 17.151], [-4.576, 2.559, 17.182], [-6.853, 1.207, 17.156], [-9.125, 0.044, 17.151], [-6.853, 3.712, 17.149], [-9.132, 2.555, 17.184], [-11.379, 1.192, 17.183], [-11.386, 3.7, 17.148], [-12.848, 3.754, 15.149], [-12.848, 1.252, 15.149], [-1.512, 0.0, 15.149], [-3.779, 3.754, 15.149], [-1.512, 2.503, 15.149], [-3.779, 1.252, 15.149], [-6.046, 0.0, 15.149], [-8.314, 3.754, 15.149], [-6.046, 2.503, 15.149], [-8.314, 1.252, 15.149], [-10.581, 0.0, 15.149], [-10.581, 2.503, 15.149], [-12.093, 2.503, 13.113], [-12.093, 5.006, 13.113], [-0.756, 3.754, 13.113], [-3.023, 2.503, 13.113], [-0.756, 1.252, 13.113], [-3.023, 5.006, 13.113], [-5.29, 3.754, 13.113], [-7.558, 2.503, 13.113], [-5.29, 1.252, 13.113], [-7.558, 0.0, 13.113], [-9.825, 3.754, 13.113], [-9.825, 1.252, 13.113], [-11.337, 1.252, 11.083], [-11.337, 3.754, 11.083], [-13.604, 2.503, 11.083], [-2.267, 1.252, 11.083], [0.0, 0.0, 11.083], [-2.267, 3.754, 11.083], [-4.535, 2.503, 11.083], [-6.802, 1.252, 11.083], [-4.535, 0.0, 11.083], [-6.802, 3.754, 11.083], [-9.07, 2.503, 11.083], [-9.07, 0.0, 11.083], [-10.581, 0.0, 9.057], [-10.581, 2.503, 9.057], [-12.848, 1.252, 9.057], [-1.512, 0.0, 9.057], [-12.848, 3.754, 9.057], [-1.512, 2.503, 9.057], [-3.779, 1.252, 9.057], [-6.046, 0.0, 9.057], [-3.779, 3.754, 9.057], [-6.046, 2.503, 9.057], [-8.314, 1.252, 9.057], [-8.314, 3.754, 9.057], [-9.825, 3.754, 7.045], [-9.825, 1.252, 7.045], [-12.093, 5.006, 7.045], [-0.756, 3.754, 7.045], [-12.093, 2.503, 7.045], [-0.756, 1.252, 7.045], [-3.023, 5.006, 7.045], [-5.29, 3.754, 7.045], [-3.023, 2.503, 7.045], [-5.29, 1.252, 7.045], [-7.558, 5.006, 7.045], [-7.558, 2.503, 7.045]]}}], "notes_on_the_results": {"notes": ["in the slab's own method the sheet's conduction edge lies at −0.10 eV from the Fermi level, so with 0.1 eV of smearing electrons enter that band and hold the Fermi level there; the electron barrier uses HSE06's edge with its spin–orbit shift, which lies at +0.37 eV from that one", "a bond in the sheet has changed by over 10%, so the barriers only say where the free sheet's edges would lie"]}, "run_times": ["starting structure from the learned potential PET-MAD, 2 runs (92 to 104 atoms): 85 to 92 s each on 16 vCPUs (AMD EPYC).", "r²SCAN+rVV10 relaxation in our DFT code (92 atoms): 1,876 s on 16 vCPUs (AMD EPYC).", "r²SCAN+rVV10 single point in our DFT code, 2 runs (92 to 104 atoms): 147 to 269 s each on 60 vCPUs (AMD EPYC).", "r²SCAN+rVV10 single points on the whole and its two parts in our DFT code (92 atoms): 249 s on 16 vCPUs (AMD EPYC).", "r²SCAN+rVV10 relaxation in our DFT code (104 atoms): 1,448 s on 60 vCPUs (Intel Xeon).", "r²SCAN+rVV10 single points on the whole and its two parts in our DFT code (104 atoms): 252 s on 60 vCPUs (Intel Xeon)."]}